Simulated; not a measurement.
{"material": "W on N-terminated diamond(001)", "family": "contacts to diamond", "design": {"semiconductor": "diamond", "face": "(001)", "contact": "W", "termination": "N"}, "name": "W on N-terminated diamond(001)", "semiconductor": "diamond", "semiconductor_face": "(001)", "contact": "W", "contact_structure": "bcc", "contact_space_group": "Im-3m", "spin": "none, so any magnetic order is left out", "terminating_element": "N", "segregated_element": null, "method": "Periodic cells of alternating semiconductor and contact, each with two interfaces and its own orientation of the contact, which takes the strain. The learned potential PET-MAD chose each cell's endings and arrangement. Our DFT code then relaxed all but the semiconductor's middle in r²SCAN (PAW, 480 eV). A barrier joins r²SCAN's Fermi level to the bulk's HSE06 band edges through the electrostatic potential in that middle, with spin–orbit coupling in the valence edge. It and the interface energy are means of the cell's two interfaces. The interface energy is against the bulk semiconductor and the strained contact, whose strain energy is the learned potential's, at the chemical potentials given, which are in the middle of any range that is left free, and against the pure element for any added atoms. That with no reservoir has each cell at the potentials that favour it least, of those that the two crystals allow. A relaxation has settled once its forces are under 0.12 eV/Å and the next step promises under 0.03 eV, or once they are under 0.35 eV/Å and two steps have gained under 0.03 eV.", "check_against_measurements": {"summary": "This method failed its comparison with measurements on such contacts. Against published hole barriers of 38 contacts on bare or terminated diamond, it was 0.62 eV off (root mean square), and 0.31 eV too high on average. The difference between two contacts or terminations was 0.66 eV off, which ties with the 0.67 eV of predicting none. Compounds and interface energies are unchecked. That comparison came before terminated faces were made to keep their order, and a rerun of most of those cases was no better. The calculated gap is 5.30 eV, against a measured 5.47 (as quoted by Baumann and Nemanich, Journal of Applied Physics 83, 2072, 1998). So these values are this method's, and aren't known to be a real contact's.", "properties": {}}, "notes": ["every interface is clean and at 0 K; the search lets the outer 3 to 4 Å of each crystal mix, which for a reactive metal can take up most or all of the contact, as that may be only 11 Å thick", "the search is short and can miss the lowest arrangement, and the barriers have no image lowering or band bending", "the k-mesh is shifted to leave out the zone's centre, so states at a band's very edge aren't sampled; a negative barrier means that the Fermi level lies in the band, and its size is rough", "VASP supplied the band edges' small steps from the k-mesh to the true extrema, and the spin–orbit shift", "each face has one terminating atom for each of its outer atoms, and the search favoured arrangements that keep that layer on it under the contact"], "electron_barrier_eV": 3.2, "hole_barrier_eV": 2.1, "hse06_band_gap_eV": 5.3, "interface_energy_J_per_m2": 3.53, "interface_energy_with_no_reservoir_J_per_m2": 3.53, "values_are": "means over the cells", "cells_without_a_result": 0, "barrier_standard_error_eV": 0.12, "barrier_standard_error_is": "from the 0.17 eV by which such a contact's cells usually scatter", "chemical_potentials_against_the_elements_eV": {"C": 0.0, "W": 0.0}, "cells": [{"contact_face": "(110)", "contact_strains_percent": [3.2, -2.7], "area_angstrom2": 57.1, "formula": "C162N18W48", "electron_barrier_eV": 3.19, "hole_barrier_eV": 2.1, "interface_energy_J_per_m2": 3.48, "k_mesh": [4, 4, 1], "largest_force_eV_per_angstrom": 0.278, "relaxation_settled": true, "thickest_mixed_layer_angstrom": 0.0, "contact_atoms": 48, "contact_atoms_over_3.6_angstrom_from_the_semiconductors": 32, "structure_from_the_learned_potential": {"lattice_angstrom": [[-7.553, 0.0, 0.0], [-2.518, -7.553, 0.0], [1.255, -3.479, 31.698]], "species": ["W", "W", "W", "W", "W", "W", "W", "W", "W", "W", "W", "W", "W", "W", "W", "W", "N", "N", "N", "N", "N", "N", "N", "N", "N", "C", "C", "C", "C", "C", "C", "C", "C", "C", "C", "C", "C", "C", "C", "C", "C", "C", "C", "C", "C", "C", "C", "C", "C", "C", "C", "C", "C", "C", "C", "C", "C", "C", "C", "C", "C", "C", "C", "C", "C", "C", "C", "C", "C", "C", "C", "C", "C", "C", "C", "C", "C", "C", "C", "C", "C", "C", "C", "C", "C", "C", "C", "C", "C", "C", "C", "C", "C", "C", "C", "C", "C", "C", "C", "C", "C", "C", "C", "C", "C", "C", "C", "C", "C", "C", "C", "C", "C", "C", "C", "C", "C", "C", "C", "C", "C", "C", "C", "C", "C", "C", "C", "C", "C", "C", "C", "C", "C", "C", "C", "C", "C", "C", "C", "C", "C", "C", "C", "C", "C", "C", "C", "C", "C", "C", "C", "C", "C", "C", "C", "C", "C", "C", "C", "C", "C", "C", "C", "C", "C", "C", "C", "C", "C", "C", "C", "C", "C", "C", "C", "C", "C", "C", "C", "C", "C", "C", "C", "C", "C", "C", "C", "N", "N", "N", "N", "N", "N", "N", "N", "N", "W", "W", "W", "W", "W", "W", "W", "W", "W", "W", "W", "W", "W", "W", "W", "W", "W", "W", "W", "W", "W", "W", "W", "W", "W", "W", "W", "W", "W", "W", "W", "W"], "cartesian_positions_angstrom": [[-7.557, -1.414, -12.069], [-2.519, -6.123, -12.069], [-7.552, -4.256, -12.07], [-2.522, -3.279, -12.07], [-5.032, -5.174, -12.046], [-5.041, -2.359, -12.045], [-7.562, -7.094, -12.038], [-2.51, -0.439, -12.036], [-8.82, -5.186, -9.909], [-1.261, -2.346, -9.906], [-6.319, -0.586, -9.783], [-3.76, -6.926, -9.766], [-3.76, -4.085, -9.752], [-6.322, -3.446, -9.75], [-6.308, -6.188, -9.741], [-3.773, -1.348, -9.743], [-3.774, -2.567, -8.019], [-6.301, -7.549, -8.016], [-6.309, -4.979, -8.011], [-3.768, -5.107, -7.979], [-6.315, -2.446, -7.968], [-8.825, -5.049, -7.92], [-1.266, -2.497, -7.916], [-8.828, -7.537, -7.888], [-1.25, -0.022, -7.886], [-5.044, -2.508, -7.146], [-5.036, -5.049, -7.147], [-7.569, -5.005, -7.13], [-2.525, -2.53, -7.127], [-7.557, -7.539, -7.117], [-7.566, -2.496, -7.117], [-2.524, -0.014, -7.12], [-2.52, -5.06, -7.116], [-0.003, -0.005, -7.076], [-5.03, -3.778, -6.252], [-7.553, -3.763, -6.214], [-5.024, -1.258, -6.23], [-7.546, -6.281, -6.233], [-2.523, -3.783, -6.227], [-2.535, -1.262, -6.216], [-5.052, -6.3, -6.232], [-2.517, -6.298, -6.202], [-7.552, -1.265, -6.197], [-8.82, -3.774, -5.333], [-6.284, -3.772, -5.349], [-3.776, -3.78, -5.342], [-6.3, -6.287, -5.344], [-3.784, -1.258, -5.33], [-6.291, -1.259, -5.334], [-8.81, -6.295, -5.334], [-3.781, -6.295, -5.338], [-1.264, -1.261, -5.333], [-1.259, -2.515, -4.447], [-6.292, -7.544, -4.453], [-3.779, -2.52, -4.452], [-6.289, -2.516, -4.449], [-6.296, -5.03, -4.45], [-8.803, -7.554, -4.445], [-8.811, -5.037, -4.442], [-3.782, -5.039, -4.447], [-1.264, -0.002, -4.445], [-2.518, -5.036, -3.561], [-2.518, -2.518, -3.561], [-7.553, -5.036, -3.561], [-7.553, -2.518, -3.561], [-7.553, 0.0, -3.561], [-5.036, -5.036, -3.561], [-5.036, -2.518, -3.561], [-5.036, 0.0, -3.561], [-2.518, 0.0, -3.561], [-2.518, -3.777, -2.67], [-2.518, -1.259, -2.67], [-7.553, -3.777, -2.67], [-7.553, -1.259, -2.67], [-2.518, -6.294, -2.67], [-5.036, -3.777, -2.67], [-5.036, -1.259, -2.67], [-7.553, -6.294, -2.67], [-5.036, -6.294, -2.67], [-8.812, -6.294, -1.78], [-1.259, -3.777, -1.78], [-6.294, -6.294, -1.78], [-6.294, -3.777, -1.78], [-6.294, -1.259, -1.78], [-3.777, -6.294, -1.78], [-3.777, -3.777, -1.78], [-3.777, -1.259, -1.78], [-1.259, -1.259, -1.78], [-8.812, -5.036, -0.89], [-1.259, -2.518, -0.89], [-6.294, -5.036, -0.89], [-6.294, -2.518, -0.89], [-6.294, 0.0, -0.89], [-3.777, -5.036, -0.89], [-3.777, -2.518, -0.89], [-3.777, 0.0, -0.89], [-1.259, 0.0, -0.89], [-7.553, -7.553, 0.0], [-7.553, -5.036, 0.0], [-5.036, -7.553, 0.0], [-5.036, -5.036, 0.0], [-5.036, -2.518, 0.0], [-2.518, -7.553, 0.0], [-2.518, -5.036, 0.0], [-2.518, -2.518, 0.0], [-7.553, -2.518, 0.0], [-7.553, -6.294, 0.89], [-7.553, -3.777, 0.89], [-5.036, -6.294, 0.89], [-5.036, -3.777, 0.89], [-5.036, -1.259, 0.89], [-2.518, -6.294, 0.89], [-2.518, -3.777, 0.89], [-2.518, -1.259, 0.89], [-7.553, -1.259, 0.89], [-3.777, -1.259, 1.78], [-6.294, -6.294, 1.78], [-1.259, -1.259, 1.78], [-3.777, -6.294, 1.78], [-3.777, -3.777, 1.78], [-6.294, -1.259, 1.78], [-8.812, -6.294, 1.78], [-8.812, -3.777, 1.78], [-6.294, -3.777, 1.78], [-6.294, -7.553, 2.67], [-6.294, -5.036, 2.67], [-3.777, -7.553, 2.67], [-3.777, -5.036, 2.67], [-3.777, -2.518, 2.67], [-8.812, -7.553, 2.67], [-8.812, -5.036, 2.67], [-1.259, -2.518, 2.67], [-6.294, -2.518, 2.67], [-2.518, -2.518, 3.561], [-2.518, 0.0, 3.561], [-7.553, -2.518, 3.561], [-2.518, -7.553, 3.561], [-2.518, -5.036, 3.561], [-5.036, -2.518, 3.561], [-7.553, -7.553, 3.561], [-7.553, -5.036, 3.561], [-5.036, -5.036, 3.561], [-7.542, -6.295, 4.445], [-2.519, -3.773, 4.45], [-5.044, -6.294, 4.448], [-2.517, -1.265, 4.454], [-5.037, -1.26, 4.446], [-7.557, -1.26, 4.446], [-7.549, -3.772, 4.449], [-2.526, -6.294, 4.45], [-5.041, -3.774, 4.451], [-8.803, -6.295, 5.323], [-6.295, -6.304, 5.344], [-3.785, -1.267, 5.337], [-3.784, -3.78, 5.341], [-6.292, -1.263, 5.336], [-3.79, -6.288, 5.338], [-6.294, -3.773, 5.343], [-1.254, -3.768, 5.334], [-1.259, -1.261, 5.343], [-6.306, -7.566, 6.233], [-3.79, -5.033, 6.232], [-6.298, -0.002, 6.211], [-8.812, -5.031, 6.214], [-3.783, -2.518, 6.238], [-6.297, -5.036, 6.223], [-1.262, 0.001, 6.222], [-6.289, -2.52, 6.237], [-1.267, -2.517, 6.236], [-2.521, -5.041, 7.082], [-10.069, -7.553, 7.081], [-2.531, -0.014, 7.111], [-7.546, -5.026, 7.111], [-2.529, -2.533, 7.123], [-5.056, -5.038, 7.118], [-7.551, -2.505, 7.11], [-7.559, -7.55, 7.111], [-5.036, -2.512, 7.14], [-2.515, -6.299, 7.96], [-7.56, -1.232, 7.997], [-2.512, -3.81, 8.005], [-7.555, -6.285, 8.002], [-5.034, -6.308, 8.003], [-7.561, -3.753, 8.016], [-2.502, -1.279, 8.025], [-5.04, -1.24, 8.032], [-5.034, -3.784, 8.029], [-8.824, -6.281, 8.774], [-3.762, -6.311, 8.771], [-8.816, -3.789, 8.805], [-1.246, -1.234, 8.809], [-6.314, -1.183, 8.86], [-3.765, -3.848, 8.856], [-6.296, -6.304, 8.899], [-6.305, -3.729, 8.898], [-3.768, -1.315, 8.897], [-6.306, -4.945, 10.628], [-3.768, -0.103, 10.63], [-6.318, -2.204, 10.639], [-3.755, -2.844, 10.64], [-8.834, -6.909, 10.66], [-3.756, -5.699, 10.664], [-8.818, -3.944, 10.795], [-1.258, -1.104, 10.798], [-7.562, -5.855, 12.925], [-5.03, -6.752, 12.927], [-5.033, -3.935, 12.934], [-5.041, -1.12, 12.934], [-7.552, -3.016, 12.959], [-7.556, -0.173, 12.958], [-2.523, -2.039, 12.962], [-2.518, -4.883, 12.96], [-8.814, -6.782, 15.175], [-1.263, -1.108, 15.178], [-8.814, -3.948, 15.179], [-3.78, -0.164, 15.169], [-3.78, -2.998, 15.178], [-3.78, -5.828, 15.176], [-6.296, -2.061, 15.176], [-6.295, -4.892, 15.168], [-7.558, -0.163, 17.413], [-2.521, -2.058, 17.418], [-2.523, -4.884, 17.42], [-5.038, -1.116, 17.41], [-5.038, -3.949, 17.412], [-5.039, -6.779, 17.41], [-7.558, -2.996, 17.414], [-7.558, -5.829, 17.41]]}, "structure_relaxed_in_r2scan": {"lattice_angstrom": [[-7.553, 0.0, 0.0], [-2.518, -7.553, 0.0], [1.263, -3.538, 31.69]], "species": ["W", "W", "W", "W", "W", "W", "W", "W", "W", "W", "W", "W", "W", "W", "W", "W", "N", "N", "N", "N", "N", "N", "N", "N", "N", "C", "C", "C", "C", "C", "C", "C", "C", "C", "C", "C", "C", "C", "C", "C", "C", "C", "C", "C", "C", "C", "C", "C", "C", "C", "C", "C", "C", "C", "C", "C", "C", "C", "C", "C", "C", "C", "C", "C", "C", "C", "C", "C", "C", "C", "C", "C", "C", "C", "C", "C", "C", "C", "C", "C", "C", "C", "C", "C", "C", "C", "C", "C", "C", "C", "C", "C", "C", "C", "C", "C", "C", "C", "C", "C", "C", "C", "C", "C", "C", "C", "C", "C", "C", "C", "C", "C", "C", "C", "C", "C", "C", "C", "C", "C", "C", "C", "C", "C", "C", "C", "C", "C", "C", "C", "C", "C", "C", "C", "C", "C", "C", "C", "C", "C", "C", "C", "C", "C", "C", "C", "C", "C", "C", "C", "C", "C", "C", "C", "C", "C", "C", "C", "C", "C", "C", "C", "C", "C", "C", "C", "C", "C", "C", "C", "C", "C", "C", "C", "C", "C", "C", "C", "C", "C", "C", "C", "C", "C", "C", "C", "C", "N", "N", "N", "N", "N", "N", "N", "N", "N", "W", "W", "W", "W", "W", "W", "W", "W", "W", "W", "W", "W", "W", "W", "W", "W", "W", "W", "W", "W", "W", "W", "W", "W", "W", "W", "W", "W", "W", "W", "W", "W"], "cartesian_positions_angstrom": [[-7.553, -1.369, -12.061], [-2.524, -6.079, -12.074], [-7.544, -4.212, -12.083], [-2.526, -3.237, -12.081], [-5.034, -5.139, -12.009], [-5.041, -2.316, -12.011], [-7.556, -7.048, -12.053], [-2.515, -0.402, -12.033], [-8.814, -5.121, -9.933], [-1.256, -2.347, -9.914], [-6.311, -0.454, -9.835], [-3.753, -6.922, -9.784], [-3.743, -4.053, -9.749], [-6.324, -3.407, -9.749], [-6.34, -6.162, -9.757], [-3.747, -1.322, -9.76], [-3.772, -2.572, -8.031], [-6.295, -7.54, -8.035], [-6.304, -4.961, -8.024], [-3.763, -5.122, -7.988], [-6.313, -2.442, -7.951], [-8.819, -5.043, -7.92], [-1.248, -2.504, -7.91], [-8.83, -7.532, -7.888], [-1.242, -0.036, -7.891], [-5.043, -2.51, -7.15], [-5.034, -5.035, -7.158], [-7.564, -5.015, -7.137], [-2.509, -2.54, -7.138], [-7.559, -7.536, -7.133], [-7.557, -2.484, -7.111], [-2.513, -0.012, -7.133], [-2.511, -5.07, -7.127], [-0.001, -0.005, -7.084], [-5.036, -3.774, -6.249], [-7.548, -3.768, -6.234], [-5.022, -1.253, -6.242], [-7.537, -6.286, -6.233], [-2.529, -3.789, -6.237], [-2.534, -1.271, -6.239], [-5.048, -6.293, -6.248], [-2.517, -6.296, -6.202], [-7.554, -1.253, -6.192], [-8.813, -3.774, -5.349], [-6.295, -3.779, -5.347], [-3.781, -3.777, -5.347], [-6.289, -6.294, -5.344], [-3.778, -1.26, -5.344], [-6.284, -1.262, -5.337], [-8.804, -6.289, -5.333], [-3.786, -6.292, -5.342], [-1.271, -1.26, -5.334], [-1.265, -2.52, -4.449], [-6.295, -7.554, -4.452], [-3.778, -2.516, -4.452], [-6.288, -2.521, -4.45], [-6.291, -5.037, -4.453], [-8.805, -7.554, -4.447], [-8.81, -5.028, -4.449], [-3.781, -5.036, -4.451], [-1.266, 0.003, -4.447], [-2.518, -5.036, -3.561], [-2.518, -2.518, -3.561], [-7.553, -5.036, -3.561], [-7.553, -2.518, -3.561], [-7.553, 0.0, -3.561], [-5.036, -5.036, -3.561], [-5.036, -2.518, -3.561], [-5.036, 0.0, -3.561], [-2.518, 0.0, -3.561], [-2.518, -3.777, -2.67], [-2.518, -1.259, -2.67], [-7.553, -3.777, -2.67], [-7.553, -1.259, -2.67], [-2.518, -6.294, -2.67], [-5.036, -3.777, -2.67], [-5.036, -1.259, -2.67], [-7.553, -6.294, -2.67], [-5.036, -6.294, -2.67], [-8.812, -6.294, -1.78], [-1.259, -3.777, -1.78], [-6.294, -6.294, -1.78], [-6.294, -3.777, -1.78], [-6.294, -1.259, -1.78], [-3.777, -6.294, -1.78], [-3.777, -3.777, -1.78], [-3.777, -1.259, -1.78], [-1.259, -1.259, -1.78], [-8.812, -5.036, -0.89], [-1.259, -2.518, -0.89], [-6.294, -5.036, -0.89], [-6.294, -2.518, -0.89], [-6.294, 0.0, -0.89], [-3.777, -5.036, -0.89], [-3.777, -2.518, -0.89], [-3.777, 0.0, -0.89], [-1.259, 0.0, -0.89], [-7.553, -7.553, 0.0], [-7.553, -5.036, 0.0], [-5.036, -7.553, 0.0], [-5.036, -5.036, 0.0], [-5.036, -2.518, 0.0], [-2.518, -7.553, 0.0], [-2.518, -5.036, 0.0], [-2.518, -2.518, 0.0], [-7.553, -2.518, 0.0], [-7.553, -6.294, 0.89], [-7.553, -3.777, 0.89], [-5.036, -6.294, 0.89], [-5.036, -3.777, 0.89], [-5.036, -1.259, 0.89], [-2.518, -6.294, 0.89], [-2.518, -3.777, 0.89], [-2.518, -1.259, 0.89], [-7.553, -1.259, 0.89], [-3.777, -1.259, 1.78], [-6.294, -6.294, 1.78], [-1.259, -1.259, 1.78], [-3.777, -6.294, 1.78], [-3.777, -3.777, 1.78], [-6.294, -1.259, 1.78], [-8.812, -6.294, 1.78], [-8.812, -3.777, 1.78], [-6.294, -3.777, 1.78], [-6.294, -7.553, 2.67], [-6.294, -5.036, 2.67], [-3.777, -7.553, 2.67], [-3.777, -5.036, 2.67], [-3.777, -2.518, 2.67], [-8.812, -7.553, 2.67], [-8.812, -5.036, 2.67], [-1.259, -2.518, 2.67], [-6.294, -2.518, 2.67], [-2.518, -2.518, 3.561], [-2.518, 0.0, 3.561], [-7.553, -2.518, 3.561], [-2.518, -7.553, 3.561], [-2.518, -5.036, 3.561], [-5.036, -2.518, 3.561], [-7.553, -7.553, 3.561], [-7.553, -5.036, 3.561], [-5.036, -5.036, 3.561], [-7.553, -6.292, 4.448], [-2.521, -3.777, 4.453], [-5.038, -6.296, 4.45], [-2.519, -1.26, 4.453], [-5.038, -1.259, 4.449], [-7.554, -1.259, 4.452], [-7.55, -3.773, 4.452], [-2.519, -6.295, 4.451], [-5.039, -3.778, 4.449], [-8.806, -6.295, 5.339], [-6.296, -6.288, 5.341], [-3.782, -1.259, 5.343], [-3.786, -3.773, 5.343], [-6.291, -1.26, 5.344], [-3.784, -6.297, 5.341], [-6.293, -3.775, 5.347], [-1.254, -3.778, 5.342], [-1.261, -1.263, 5.347], [-6.293, -7.552, 6.229], [-3.781, -5.034, 6.225], [-6.284, -0.001, 6.23], [-8.804, -5.035, 6.229], [-3.781, -2.515, 6.239], [-6.288, -5.032, 6.238], [-1.266, -0.003, 6.232], [-6.29, -2.516, 6.241], [-1.252, -2.522, 6.237], [-2.519, -5.044, 7.092], [-10.068, -7.547, 7.095], [-2.535, -0.014, 7.13], [-7.537, -5.023, 7.128], [-2.521, -2.531, 7.12], [-5.041, -5.037, 7.135], [-7.542, -2.508, 7.132], [-7.536, -7.549, 7.133], [-5.038, -2.513, 7.148], [-2.515, -6.292, 7.98], [-7.558, -1.224, 8.013], [-2.512, -3.81, 8.002], [-7.555, -6.281, 8.021], [-5.028, -6.309, 8.018], [-7.562, -3.757, 8.031], [-2.502, -1.288, 8.027], [-5.035, -1.247, 8.048], [-5.027, -3.781, 8.043], [-8.824, -6.26, 8.781], [-3.76, -6.319, 8.779], [-8.824, -3.788, 8.805], [-1.248, -1.253, 8.812], [-6.307, -1.176, 8.873], [-3.756, -3.855, 8.853], [-6.29, -6.304, 8.928], [-6.298, -3.716, 8.923], [-3.765, -1.328, 8.919], [-6.327, -4.956, 10.653], [-3.731, -0.116, 10.652], [-6.326, -2.221, 10.643], [-3.744, -2.865, 10.643], [-8.833, -6.884, 10.688], [-3.757, -5.797, 10.716], [-8.812, -3.927, 10.812], [-1.255, -1.153, 10.825], [-7.554, -5.868, 12.932], [-5.03, -6.774, 12.942], [-5.029, -3.954, 12.904], [-5.035, -1.131, 12.902], [-7.543, -3.033, 12.976], [-7.547, -0.19, 12.964], [-2.525, -2.057, 12.976], [-2.517, -4.9, 12.957], [-8.809, -6.794, 15.172], [-1.255, -1.125, 15.183], [-8.812, -3.963, 15.18], [-3.777, -0.18, 15.167], [-3.776, -3.014, 15.171], [-3.774, -5.847, 15.176], [-6.287, -2.075, 15.169], [-6.288, -4.906, 15.166], [-7.555, -0.18, 17.415], [-2.512, -2.075, 17.415], [-2.518, -4.902, 17.419], [-5.034, -1.129, 17.4], [-5.033, -3.961, 17.407], [-5.03, -6.794, 17.413], [-7.551, -3.014, 17.413], [-7.548, -5.845, 17.404]]}}, {"contact_face": "(110)", "contact_strains_percent": [5.5, -3.3], "area_angstrom2": 50.7, "formula": "C144N16W42", "electron_barrier_eV": 3.2, "hole_barrier_eV": 2.1, "interface_energy_J_per_m2": 3.57, "k_mesh": [4, 4, 1], "largest_force_eV_per_angstrom": 0.31, "relaxation_settled": true, "thickest_mixed_layer_angstrom": 0.0, "contact_atoms": 42, "contact_atoms_over_3.6_angstrom_from_the_semiconductors": 28, "structure_from_the_learned_potential": {"lattice_angstrom": [[-5.035, 5.035, 0.0], [-2.518, -7.553, 0.0], [-1.271, -2.878, 31.641]], "species": ["W", "W", "W", "W", "W", "W", "W", "W", "W", "W", "W", "W", "W", "W", "N", "N", "N", "N", "N", "N", "N", "N", "C", "C", "C", "C", "C", "C", "C", "C", "C", "C", "C", "C", "C", "C", "C", "C", "C", "C", "C", "C", "C", "C", "C", "C", "C", "C", "C", "C", "C", "C", "C", "C", "C", "C", "C", "C", "C", "C", "C", "C", "C", "C", "C", "C", "C", "C", "C", "C", "C", "C", "C", "C", "C", "C", "C", "C", "C", "C", "C", "C", "C", "C", "C", "C", "C", "C", "C", "C", "C", "C", "C", "C", "C", "C", "C", "C", "C", "C", "C", "C", "C", "C", "C", "C", "C", "C", "C", "C", "C", "C", "C", "C", "C", "C", "C", "C", "C", "C", "C", "C", "C", "C", "C", "C", "C", "C", "C", "C", "C", "C", "C", "C", "C", "C", "C", "C", "C", "C", "C", "C", "C", "C", "C", "C", "C", "C", "C", "C", "C", "C", "C", "C", "C", "C", "C", "C", "C", "C", "C", "C", "C", "C", "C", "C", "N", "N", "N", "N", "N", "N", "N", "N", "W", "W", "W", "W", "W", "W", "W", "W", "W", "W", "W", "W", "W", "W", "W", "W", "W", "W", "W", "W", "W", "W", "W", "W", "W", "W", "W", "W"], "cartesian_positions_angstrom": [[-2.504, -6.484, -12.052], [-2.517, -3.598, -12.054], [-5.022, 3.228, -12.053], [-2.518, -0.718, -12.054], [-5.027, -2.521, -12.044], [-5.04, 0.348, -12.025], [-2.497, 2.164, -12.024], [-1.247, -2.71, -9.908], [-1.264, 0.189, -9.91], [-6.286, -3.556, -9.742], [-3.768, -4.299, -9.736], [-6.295, -0.738, -9.736], [-3.773, 1.257, -9.747], [-3.777, -1.481, -9.743], [-3.774, 2.541, -8.024], [-3.773, -0.025, -8.02], [-6.306, -2.451, -7.99], [-3.766, -2.582, -7.992], [-1.254, -2.537, -7.922], [-1.254, 0.017, -7.926], [-6.309, 0.012, -7.894], [-3.757, -5.054, -7.898], [-5.034, -2.523, -7.14], [-2.509, -0.014, -7.136], [-5.031, 2.529, -7.136], [-2.511, 2.513, -7.132], [-2.509, -2.537, -7.128], [-2.526, -7.531, -7.124], [-5.037, -0.001, -7.125], [-2.517, -5.037, -7.079], [-5.043, -3.78, -6.234], [-5.024, 3.785, -6.232], [-5.03, -1.267, -6.23], [-2.524, -1.268, -6.232], [-2.526, 1.259, -6.237], [-5.025, 1.26, -6.234], [-2.509, -6.296, -6.204], [-2.52, -3.775, -6.204], [-1.256, -1.259, -5.349], [-3.775, 1.259, -5.352], [-3.778, -1.256, -5.339], [-6.294, 1.265, -5.337], [-3.773, 3.766, -5.339], [-1.259, 1.255, -5.341], [-6.288, -1.264, -5.327], [-3.78, -3.773, -5.333], [-1.26, -0.004, -4.45], [-3.775, 2.509, -4.45], [-1.255, -2.512, -4.452], [-6.291, 0.004, -4.447], [-3.78, -5.04, -4.449], [-3.777, 0.006, -4.452], [-6.293, -2.528, -4.449], [-3.78, -2.512, -4.45], [-2.518, -5.036, -3.561], [-2.518, -2.518, -3.561], [-2.518, 0.0, -3.561], [-5.036, -2.518, -3.561], [-5.036, 0.0, -3.561], [-5.036, 2.518, -3.561], [-2.518, -7.553, -3.561], [-5.036, -5.036, -3.561], [-2.518, -3.777, -2.67], [-2.518, -1.259, -2.67], [-2.518, 1.259, -2.67], [-5.036, -1.259, -2.67], [-5.036, 1.259, -2.67], [-5.036, 3.777, -2.67], [-2.518, -6.294, -2.67], [-5.036, -3.777, -2.67], [-6.294, -1.259, -1.78], [-6.294, 1.259, -1.78], [-1.259, -1.259, -1.78], [-3.777, -3.777, -1.78], [-3.777, -1.259, -1.78], [-3.777, 1.259, -1.78], [-6.294, -3.777, -1.78], [-1.259, 1.259, -1.78], [-6.294, 0.0, -0.89], [-1.259, -2.518, -0.89], [-1.259, 0.0, -0.89], [-3.777, -2.518, -0.89], [-3.777, 0.0, -0.89], [-3.777, 2.518, -0.89], [-6.294, -2.518, -0.89], [-3.777, -5.036, -0.89], [-5.036, -2.518, 0.0], [-5.036, 0.0, 0.0], [-5.036, 2.518, 0.0], [-2.518, -5.036, 0.0], [-2.518, -2.518, 0.0], [-2.518, 0.0, 0.0], [-5.036, -5.036, 0.0], [-2.518, -7.553, 0.0], [-5.036, -1.259, 0.89], [-5.036, 1.259, 0.89], [-5.036, 3.777, 0.89], [-2.518, -3.777, 0.89], [-2.518, -1.259, 0.89], [-2.518, 1.259, 0.89], [-5.036, -3.777, 0.89], [-2.518, -6.294, 0.89], [-3.777, -3.777, 1.78], [-3.777, -1.259, 1.78], [-3.777, 1.259, 1.78], [-6.294, -1.259, 1.78], [-6.294, 1.259, 1.78], [-1.259, -1.259, 1.78], [-1.259, 1.259, 1.78], [-6.294, -3.777, 1.78], [-3.777, -2.518, 2.67], [-3.777, 0.0, 2.67], [-3.777, 2.518, 2.67], [-6.294, 0.0, 2.67], [-1.259, -2.518, 2.67], [-1.259, 0.0, 2.67], [-3.777, -5.036, 2.67], [-6.294, -2.518, 2.67], [-2.518, -5.036, 3.561], [-2.518, -2.518, 3.561], [-2.518, 0.0, 3.561], [-5.036, -2.518, 3.561], [-5.036, 0.0, 3.561], [-5.036, 2.518, 3.561], [-2.518, -7.553, 3.561], [-5.036, -5.036, 3.561], [-2.517, -6.293, 4.451], [-5.031, 3.776, 4.447], [-5.028, -1.259, 4.449], [-5.028, 1.26, 4.448], [-5.036, -3.779, 4.451], [-2.514, -3.777, 4.453], [-2.524, 1.258, 4.45], [-2.519, -1.259, 4.449], [-6.294, -3.774, 5.341], [-3.778, 1.253, 5.347], [-1.253, -1.259, 5.332], [-6.289, -1.257, 5.333], [-3.777, -6.286, 5.335], [-6.284, 1.25, 5.335], [-3.777, -1.267, 5.342], [-3.779, -3.773, 5.339], [-3.782, -2.523, 6.236], [-1.25, 0.006, 6.214], [-1.244, -2.526, 6.215], [-3.772, -0.005, 6.23], [-6.3, -0.005, 6.232], [-3.776, 2.519, 6.23], [-6.305, -2.513, 6.229], [-3.772, -5.03, 6.233], [-2.509, -0.005, 7.096], [-2.504, -2.52, 7.087], [-2.512, -5.025, 7.127], [-7.548, -2.514, 7.124], [-5.055, -2.521, 7.119], [-5.047, 0.004, 7.116], [-2.521, 2.509, 7.119], [-5.025, 2.512, 7.125], [-2.516, -1.266, 7.969], [-2.523, -3.75, 8.016], [-2.508, 1.236, 8.012], [-5.03, -1.259, 8.009], [-5.032, 3.778, 8.013], [-2.514, -6.28, 8.026], [-5.033, -3.789, 8.021], [-5.032, 1.256, 8.03], [-3.762, -1.269, 8.78], [-1.27, -1.248, 8.778], [-1.255, 1.241, 8.809], [-3.777, -3.756, 8.809], [-3.763, 1.192, 8.876], [-1.267, -3.714, 8.878], [-6.289, -1.233, 8.909], [-3.774, 3.746, 8.91], [-1.264, -1.991, 10.625], [-3.779, 2.291, 10.63], [-6.291, 0.22, 10.631], [-6.295, -2.52, 10.632], [-3.77, -0.538, 10.63], [-1.252, 1.069, 10.795], [-3.785, -3.59, 10.796], [-5.024, -1.616, 12.915], [-5.049, 4.122, 12.913], [-5.036, 1.252, 12.932], [-2.513, -5.585, 12.944], [-5.045, -4.497, 12.946], [-2.513, -2.709, 12.944], [-2.524, 0.177, 12.945], [-3.78, -0.728, 15.154], [-6.293, 0.35, 15.15], [-6.297, -2.525, 15.144], [-3.783, 2.152, 15.15], [-3.781, -3.602, 15.153], [-1.262, 1.069, 15.153], [-1.26, -1.806, 15.152], [-5.04, -1.625, 17.387], [-2.521, -5.584, 17.378], [-5.039, 4.13, 17.378], [-5.036, 1.251, 17.382], [-5.044, -4.501, 17.382], [-2.523, 0.172, 17.381], [-2.522, -2.703, 17.379]]}, "structure_relaxed_in_r2scan": {"lattice_angstrom": [[-5.035, 5.035, 0.0], [-2.518, -7.553, 0.0], [-1.267, -2.879, 31.635]], "species": ["W", "W", "W", "W", "W", "W", "W", "W", "W", "W", "W", "W", "W", "W", "N", "N", "N", "N", "N", "N", "N", "N", "C", "C", "C", "C", "C", "C", "C", "C", "C", "C", "C", "C", "C", "C", "C", "C", "C", "C", "C", "C", "C", "C", "C", "C", "C", "C", "C", "C", "C", "C", "C", "C", "C", "C", "C", "C", "C", "C", "C", "C", "C", "C", "C", "C", "C", "C", "C", "C", "C", "C", "C", "C", "C", "C", "C", "C", "C", "C", "C", "C", "C", "C", "C", "C", "C", "C", "C", "C", "C", "C", "C", "C", "C", "C", "C", "C", "C", "C", "C", "C", "C", "C", "C", "C", "C", "C", "C", "C", "C", "C", "C", "C", "C", "C", "C", "C", "C", "C", "C", "C", "C", "C", "C", "C", "C", "C", "C", "C", "C", "C", "C", "C", "C", "C", "C", "C", "C", "C", "C", "C", "C", "C", "C", "C", "C", "C", "C", "C", "C", "C", "C", "C", "C", "C", "C", "C", "C", "C", "C", "C", "C", "C", "C", "C", "N", "N", "N", "N", "N", "N", "N", "N", "W", "W", "W", "W", "W", "W", "W", "W", "W", "W", "W", "W", "W", "W", "W", "W", "W", "W", "W", "W", "W", "W", "W", "W", "W", "W", "W", "W"], "cartesian_positions_angstrom": [[-2.508, -6.477, -12.038], [-2.519, -3.595, -12.039], [-5.017, 3.23, -12.075], [-2.526, -0.716, -12.074], [-5.031, -2.518, -12.017], [-5.033, 0.343, -12.012], [-2.51, 2.174, -12.013], [-1.239, -2.675, -9.942], [-1.27, 0.148, -9.942], [-6.284, -3.536, -9.751], [-3.787, -4.307, -9.752], [-6.274, -0.725, -9.755], [-3.77, 1.255, -9.773], [-3.78, -1.503, -9.75], [-3.774, 2.551, -8.042], [-3.773, -0.039, -8.041], [-6.306, -2.43, -7.998], [-3.758, -2.606, -7.994], [-1.259, -2.523, -7.92], [-1.25, 0.002, -7.918], [-6.307, 0.044, -7.888], [-3.754, -5.083, -7.887], [-5.035, -2.521, -7.152], [-2.51, -0.018, -7.142], [-5.036, 2.537, -7.143], [-2.51, 2.5, -7.132], [-2.503, -2.546, -7.124], [-2.521, -7.523, -7.126], [-5.036, 0.007, -7.129], [-2.513, -5.04, -7.085], [-5.04, -3.78, -6.245], [-5.016, 3.786, -6.238], [-5.025, -1.266, -6.24], [-2.524, -1.267, -6.233], [-2.534, 1.246, -6.229], [-5.022, 1.269, -6.238], [-2.514, -6.296, -6.2], [-2.524, -3.78, -6.205], [-1.25, -1.26, -5.352], [-3.782, 1.256, -5.338], [-3.776, -1.261, -5.345], [-6.291, 1.268, -5.34], [-3.768, 3.778, -5.344], [-1.262, 1.257, -5.335], [-6.287, -1.259, -5.338], [-3.782, -3.778, -5.336], [-1.263, -0.004, -4.451], [-3.776, 2.518, -4.45], [-1.255, -2.513, -4.449], [-6.29, 0.005, -4.451], [-3.782, -5.037, -4.445], [-3.777, -0.005, -4.448], [-6.29, -2.517, -4.45], [-3.781, -2.519, -4.449], [-2.518, -5.036, -3.561], [-2.518, -2.518, -3.561], [-2.518, 0.0, -3.561], [-5.036, -2.518, -3.561], [-5.036, 0.0, -3.561], [-5.036, 2.518, -3.561], [-2.518, -7.553, -3.561], [-5.036, -5.036, -3.561], [-2.518, -3.777, -2.67], [-2.518, -1.259, -2.67], [-2.518, 1.259, -2.67], [-5.036, -1.259, -2.67], [-5.036, 1.259, -2.67], [-5.036, 3.777, -2.67], [-2.518, -6.294, -2.67], [-5.036, -3.777, -2.67], [-6.294, -1.259, -1.78], [-6.294, 1.259, -1.78], [-1.259, -1.259, -1.78], [-3.777, -3.777, -1.78], [-3.777, -1.259, -1.78], [-3.777, 1.259, -1.78], [-6.294, -3.777, -1.78], [-1.259, 1.259, -1.78], [-6.294, 0.0, -0.89], [-1.259, -2.518, -0.89], [-1.259, 0.0, -0.89], [-3.777, -2.518, -0.89], [-3.777, 0.0, -0.89], [-3.777, 2.518, -0.89], [-6.294, -2.518, -0.89], [-3.777, -5.036, -0.89], [-5.036, -2.518, 0.0], [-5.036, 0.0, 0.0], [-5.036, 2.518, 0.0], [-2.518, -5.036, 0.0], [-2.518, -2.518, 0.0], [-2.518, 0.0, 0.0], [-5.036, -5.036, 0.0], [-2.518, -7.553, 0.0], [-5.036, -1.259, 0.89], [-5.036, 1.259, 0.89], [-5.036, 3.777, 0.89], [-2.518, -3.777, 0.89], [-2.518, -1.259, 0.89], [-2.518, 1.259, 0.89], [-5.036, -3.777, 0.89], [-2.518, -6.294, 0.89], [-3.777, -3.777, 1.78], [-3.777, -1.259, 1.78], [-3.777, 1.259, 1.78], [-6.294, -1.259, 1.78], [-6.294, 1.259, 1.78], [-1.259, -1.259, 1.78], [-1.259, 1.259, 1.78], [-6.294, -3.777, 1.78], [-3.777, -2.518, 2.67], [-3.777, 0.0, 2.67], [-3.777, 2.518, 2.67], [-6.294, 0.0, 2.67], [-1.259, -2.518, 2.67], [-1.259, 0.0, 2.67], [-3.777, -5.036, 2.67], [-6.294, -2.518, 2.67], [-2.518, -5.036, 3.561], [-2.518, -2.518, 3.561], [-2.518, 0.0, 3.561], [-5.036, -2.518, 3.561], [-5.036, 0.0, 3.561], [-5.036, 2.518, 3.561], [-2.518, -7.553, 3.561], [-5.036, -5.036, 3.561], [-2.518, -6.293, 4.451], [-5.036, 3.776, 4.45], [-5.041, -1.259, 4.45], [-5.034, 1.259, 4.451], [-5.04, -3.778, 4.452], [-2.519, -3.777, 4.453], [-2.52, 1.26, 4.452], [-2.521, -1.259, 4.452], [-6.299, -3.778, 5.342], [-3.779, 1.256, 5.342], [-1.255, -1.26, 5.338], [-6.297, -1.254, 5.342], [-3.775, -6.299, 5.343], [-6.291, 1.254, 5.338], [-3.786, -1.261, 5.339], [-3.783, -3.772, 5.342], [-3.78, -2.517, 6.238], [-1.253, -0.003, 6.236], [-1.25, -2.523, 6.228], [-3.788, -0.001, 6.233], [-6.304, 0.002, 6.239], [-3.776, 2.515, 6.235], [-6.294, -2.516, 6.231], [-3.782, -5.035, 6.236], [-2.525, 0.001, 7.097], [-2.508, -2.516, 7.099], [-2.517, -5.028, 7.131], [-7.535, -2.509, 7.13], [-5.052, -2.532, 7.13], [-5.054, -0.006, 7.133], [-2.53, 2.508, 7.133], [-5.023, 2.518, 7.135], [-2.521, -1.257, 7.979], [-2.525, -3.749, 8.018], [-2.514, 1.229, 8.023], [-5.031, -1.274, 8.028], [-5.046, 3.788, 8.029], [-2.525, -6.277, 8.037], [-5.03, -3.797, 8.04], [-5.04, 1.255, 8.039], [-3.76, -1.306, 8.782], [-1.283, -1.21, 8.781], [-1.267, 1.256, 8.811], [-3.768, -3.772, 8.812], [-3.768, 1.173, 8.886], [-1.274, -3.69, 8.888], [-6.298, -1.221, 8.932], [-3.778, 3.738, 8.932], [-1.247, -1.987, 10.646], [-3.786, 2.274, 10.643], [-6.29, 0.241, 10.642], [-6.299, -2.517, 10.664], [-3.795, -0.541, 10.649], [-1.246, 1.108, 10.834], [-3.794, -3.623, 10.833], [-5.036, -1.605, 12.904], [-5.041, 4.118, 12.905], [-5.038, 1.256, 12.909], [-2.508, -5.581, 12.966], [-5.052, -4.492, 12.966], [-2.515, -2.703, 12.932], [-2.526, 0.18, 12.93], [-3.779, -0.728, 15.152], [-6.295, 0.365, 15.148], [-6.298, -2.52, 15.145], [-3.781, 2.146, 15.149], [-3.779, -3.595, 15.161], [-1.265, 1.072, 15.158], [-1.262, -1.792, 15.146], [-5.039, -1.621, 17.383], [-2.522, -5.582, 17.367], [-5.04, 4.141, 17.376], [-5.038, 1.266, 17.379], [-5.041, -4.507, 17.38], [-2.522, 0.168, 17.381], [-2.518, -2.696, 17.37]]}}], "run_times": ["structure search with the learned potential PET-MAD, 4 runs (202 to 228 atoms): 1,043 to 2,205 s each on 16 vCPUs (AMD EPYC, Intel Xeon).", "r²SCAN relaxation in our DFT code, 2 runs (202 to 228 atoms): 315 to 542 s each on 16 vCPUs (AMD EPYC).", "r²SCAN single point in our DFT code, 2 runs (202 to 228 atoms): 500 to 1,013 s each on 16 vCPUs (AMD EPYC)."]}